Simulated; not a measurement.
{"material": "amorphous Ti₀.₆Be₀.₄O₁.₆ on GaN", "family": "amorphous insulators on GaN and silicon carbide", "design": {"channel": "GaN", "host": "Ti", "guest": "Be", "share": 0.4, "nitrogen": 0}, "what": "one cell of amorphous Ti₀.₆Be₀.₄O₁.₆", "formula": "Be18Ti27O72", "method": "Quenched from the melt with the learned potential PET-MAD, which also gave the vibrations, and relaxed with its cell in r²SCAN (our DFT code). The gap with vibrations is from one snapshot, so its difference from the gap at rest is noisy. A gap is at Γ. It passes over one filled level for every 20 anions, and up to as many empty ones that are spread over fewer than ten atoms. The optical permittivity is from r²SCAN in VASP.", "check_against_measurements": {"summary": "Barriers for holes were compared with 18 photoemission values from three groups, mostly of simple oxides on GaN. A change of insulator within one group's values was 0.63 eV off, against 1.03 eV for predicting no change, but among the metal oxides alone it was hardly better than predicting no change. Barriers for electrons failed the same check (1.6 eV off, no better than no change), and oxynitrides, the interface's own dipole and the other properties are unchecked.", "properties": {"barrier for holes": {"bar": "missed, with an error in a change of 0.63 eV, where 0.5 was allowed and predicting no change gives 1.03", "least_change_taken_as_resolved": "0.65 eV"}}, "failed": {"barrier for electrons": "an error in a change of 1.63 eV, against a bar of 0.50 and 1.60 for predicting no change"}}, "known_limit": "Against 12 measured cases on GaN and SiC, ten of this method's conduction edges were within about 0.8 eV, as often high as low. MgO's was about 3 eV too low, and that of an oxide of Al and Ti 1.5 eV too high. So a change in the barrier for electrons between insulators was no better than predicting none.", "caveats": ["By our own rule, a cell is partly crystallised if its cations' strongest Bragg peak is over half a perfect crystal's. Glassy ones have 0.15 to 0.4 of it, and some lie between.", "The hybrid's gaps of these glasses can miss those of real films by about 2 eV either way. Silica's is 9.9 eV against a measured 8.9 (Afanas'ev and Stesmans, 2000), and MgO's barriers on GaN are 2.3 eV for holes and 0.1 for electrons, against a measured 1.2 and 2.8 (Supardan and colleagues, 2019)."], "quench_ps": 15.0, "partly_crystallised": false, "density_g_cm3": 3.125, "optical_permittivity_zz": 4.086, "gap_ev": {"r2scan": 3.46, "hse06": 4.691, "dielectric_dependent_pbe0": 5.408, "dielectric_dependent_pbe0_with_vibrations": 5.027}, "cations": {"Be": {"anions_around": 3.667, "median_bond_angstrom": 1.614}, "Ti": {"anions_around": 5.222, "median_bond_angstrom": 1.91}}, "largest_force_left_ev_angstrom": 0.04, "structure_from_learned_potential": {"lattice_angstrom": [[11.168, 0.0, 0.0], [0.0, 11.168, 0.0], [0.0, 0.0, 11.168]], "sites_fractional": [["O", 0.4402, 0.3348, 0.7898], ["Be", 0.4567, 0.4271, 0.6717], ["O", 0.4205, 0.1525, 0.9351], ["O", 0.8426, 0.7181, 0.8197], ["Be", 0.1577, 0.8743, 0.6391], ["O", 0.2785, 0.1418, 0.3174], ["Be", 0.8072, 0.9028, 0.5025], ["O", 0.2383, 0.925, 0.9039], ["O", 0.7584, 0.0266, 0.4515], ["Be", 0.7594, 0.5714, 0.1849], ["O", 0.3297, 0.7037, 0.8826], ["O", 0.8228, 0.9914, 0.0847], ["O", 0.9024, 0.6571, 0.5786], ["O", 0.8955, 0.8348, 0.4095], ["O", 0.2268, 0.4264, 0.9018], ["O", 0.5133, 0.9097, 0.5436], ["O", 0.3011, 0.9958, 0.1177], ["O", 0.8066, 0.6557, 0.2978], ["Ti", 0.5839, 0.4204, 0.8721], ["Ti", 0.7881, 0.28, 0.1821], ["O", 0.2998, 0.1388, 0.7455], ["O", 0.8641, 0.2325, 0.3209], ["O", 0.4441, 0.1978, 0.1631], ["O", 0.4771, 0.2227, 0.3741], ["O", 0.7, 0.8, 0.4915], ["Be", 0.029, 0.1734, 0.0733], ["Ti", 0.2217, 0.15, 0.6129], ["O", 0.0559, 0.0216, 0.0656], ["Be", 0.3478, 0.4374, 0.8285], ["Be", 0.5468, 0.282, 0.4694], ["O", 0.6848, 0.2755, 0.4941], ["Ti", 0.9808, 0.3558, 0.6073], ["O", 0.4512, 0.4572, 0.2835], ["Be", 0.5345, 0.1425, 0.2681], ["Ti", 0.4955, 0.6095, 0.226], ["O", 0.5392, 0.976, 0.03], ["O", 0.5046, 0.3728, 0.5569], ["Ti", 0.1254, 0.5147, 0.3503], ["O", 0.7615, 0.4298, 0.1941], ["Ti", 0.3592, 0.3274, 0.2523], ["O", 0.6986, 0.1356, 0.9366], ["O", 0.965, 0.0316, 0.8429], ["O", 0.3021, 0.384, 0.1105], ["Ti", 0.8079, 0.1713, 0.4745], ["O", 0.2286, 0.3078, 0.5637], ["Ti", 0.5796, 0.8762, 0.3756], ["O", 0.0347, 0.4399, 0.4743], ["Ti", 0.2847, 0.5867, 0.0014], ["O", 0.3458, 0.0744, 0.5289], ["Ti", 0.0006, 0.6876, 0.1152], ["Ti", 0.3799, 0.9999, 0.9788], ["O", 0.0138, 0.8033, 0.9954], ["O", 0.1328, 0.6085, 0.0494], ["O", 0.0736, 0.8276, 0.7586], ["O", 0.1369, 0.9361, 0.3199], ["Ti", 0.4251, 0.9756, 0.6478], ["Ti", 0.1886, 0.052, 0.2214], ["O", 0.687, 0.9578, 0.7884], ["O", 0.5745, 0.5049, 0.7118], ["O", 0.6581, 0.1719, 0.1904], ["O", 0.7042, 0.8718, 0.2549], ["O", 0.7106, 0.8126, 0.0137], ["Ti", 0.0774, 0.9236, 0.9145], ["Ti", 0.2151, 0.4665, 0.5929], ["O", 0.4977, 0.0128, 0.3272], ["O", 0.3684, 0.6407, 0.1255], ["O", 0.1095, 0.0206, 0.6201], ["Ti", 0.749, 0.6654, 0.9387], ["O", 0.1042, 0.8, 0.5292], ["O", 0.0873, 0.4515, 0.7026], ["Be", 0.8043, 0.3988, 0.8081], ["Ti", 0.7852, 0.6654, 0.4614], ["Be", 0.7226, 0.9033, 0.1207], ["O", 0.0785, 0.6641, 0.2829], ["O", 0.5857, 0.7105, 0.8675], ["O", 0.7293, 0.5028, 0.8882], ["O", 0.0033, 0.4206, 0.252], ["O", 0.5851, 0.3337, 0.0106], ["O", 0.5051, 0.741, 0.3289], ["Be", 0.2234, 0.3376, 0.0133], ["Ti", 0.5559, 0.1815, 0.0455], ["Be", 0.3933, 0.1014, 0.3944], ["Ti", 0.0729, 0.3377, 0.8472], ["O", 0.2072, 0.3698, 0.3265], ["O", 0.6919, 0.5357, 0.4889], ["O", 0.4409, 0.5193, 0.9121], ["Ti", 0.6652, 0.4255, 0.6006], ["O", 0.0491, 0.2278, 0.7191], ["O", 0.0768, 0.1851, 0.2118], ["O", 0.2946, 0.8691, 0.6772], ["O", 0.1179, 0.2514, 0.9871], ["O", 0.8368, 0.411, 0.6555], ["O", 0.2282, 0.5674, 0.4646], ["O", 0.5278, 0.1201, 0.7183], ["Be", 0.4612, 0.6513, 0.8695], ["Be", 0.8111, 0.1066, 0.0157], ["Be", 0.4227, 0.1944, 0.794], ["Ti", 0.0331, 0.2903, 0.3303], ["O", 0.4453, 0.908, 0.8325], ["O", 0.8581, 0.6208, 0.0715], ["O", 0.6851, 0.3105, 0.7791], ["O", 0.9773, 0.2169, 0.5031], ["O", 0.9271, 0.3753, 0.8712], ["O", 0.8146, 0.1424, 0.6589], ["O", 0.6264, 0.6068, 0.1386], ["Be", 0.8287, 0.8036, 0.2821], ["Be", 0.9462, 0.94, 0.1115], ["O", 0.8823, 0.9146, 0.6298], ["O", 0.8884, 0.2128, 0.0638], ["Be", 0.3151, 0.8341, 0.8156], ["Ti", 0.6026, 0.8795, 0.8969], ["Ti", 0.6823, 0.1279, 0.7705], ["Ti", 0.934, 0.7696, 0.6911], ["Ti", 0.9621, 0.063, 0.6895], ["Ti", 0.0567, 0.8096, 0.38], ["O", 0.9449, 0.8294, 0.1989], ["O", 0.3345, 0.499, 0.6947]]}, "structure_after_r2scan": {"lattice_angstrom": [[11.153, -0.058, 0.222], [-0.058, 11.003, 0.039], [0.222, 0.039, 11.29]], "sites_fractional": [["O", 0.4371, 0.3383, 0.7839], ["Be", 0.4577, 0.4329, 0.6669], ["O", 0.4165, 0.1582, 0.9328], ["O", 0.8339, 0.7216, 0.838], ["Be", 0.1565, 0.8745, 0.6388], ["O", 0.2793, 0.1439, 0.3172], ["Be", 0.8052, 0.8986, 0.5061], ["O", 0.2318, 0.9305, 0.8994], ["O", 0.7642, 0.0253, 0.4578], ["Be", 0.7638, 0.5643, 0.1889], ["O", 0.3217, 0.7039, 0.8896], ["O", 0.8204, 0.9929, 0.0829], ["O", 0.8938, 0.6608, 0.5897], ["O", 0.8956, 0.8294, 0.4122], ["O", 0.225, 0.429, 0.901], ["O", 0.5108, 0.9099, 0.5428], ["O", 0.2956, 0.9916, 0.1133], ["O", 0.808, 0.6528, 0.2979], ["Ti", 0.5786, 0.4224, 0.8662], ["Ti", 0.7917, 0.2683, 0.183], ["O", 0.2991, 0.1392, 0.745], ["O", 0.8697, 0.2156, 0.3147], ["O", 0.4433, 0.1932, 0.1611], ["O", 0.4793, 0.2237, 0.3704], ["O", 0.6957, 0.7949, 0.492], ["Be", 0.0317, 0.171, 0.0669], ["Ti", 0.2199, 0.1569, 0.6172], ["O", 0.0524, 0.018, 0.0631], ["Be", 0.345, 0.4436, 0.8231], ["Be", 0.5484, 0.2829, 0.4646], ["O", 0.6859, 0.2695, 0.492], ["Ti", 0.9878, 0.367, 0.6104], ["O", 0.4512, 0.4532, 0.2745], ["Be", 0.5335, 0.1403, 0.2645], ["Ti", 0.4975, 0.6069, 0.2203], ["O", 0.5312, 0.9817, 0.0236], ["O", 0.5072, 0.3729, 0.5551], ["Ti", 0.1355, 0.522, 0.3552], ["O", 0.7652, 0.421, 0.1985], ["Ti", 0.3568, 0.3221, 0.2459], ["O", 0.7037, 0.1388, 0.9312], ["O", 0.9547, 0.032, 0.8514], ["O", 0.2987, 0.3802, 0.1056], ["Ti", 0.8146, 0.1728, 0.4733], ["O", 0.2343, 0.317, 0.5647], ["Ti", 0.5766, 0.8718, 0.3777], ["O", 0.0536, 0.4736, 0.4952], ["Ti", 0.2822, 0.5785, 0.0094], ["O", 0.3448, 0.077, 0.5298], ["Ti", 0.0004, 0.684, 0.1214], ["Ti", 0.3738, 0.0028, 0.9717], ["O", 0.0307, 0.7844, 0.9934], ["O", 0.1333, 0.5908, 0.0712], ["O", 0.0632, 0.8345, 0.7553], ["O", 0.1245, 0.9487, 0.3207], ["Ti", 0.4213, 0.9789, 0.6475], ["Ti", 0.1897, 0.0572, 0.2193], ["O", 0.6871, 0.957, 0.7893], ["O", 0.5776, 0.5085, 0.7063], ["O", 0.6555, 0.1674, 0.1828], ["O", 0.7068, 0.8719, 0.2601], ["O", 0.6991, 0.815, 0.0212], ["Ti", 0.0719, 0.92, 0.9169], ["Ti", 0.222, 0.4784, 0.589], ["O", 0.4957, 0.0092, 0.327], ["O", 0.3736, 0.6376, 0.1243], ["O", 0.1087, 0.0227, 0.6185], ["Ti", 0.7389, 0.6595, 0.9594], ["O", 0.1156, 0.7993, 0.5265], ["O", 0.0935, 0.4548, 0.7095], ["Be", 0.803, 0.4005, 0.8058], ["Ti", 0.7892, 0.664, 0.4633], ["Be", 0.7237, 0.9018, 0.1259], ["O", 0.0828, 0.6707, 0.2895], ["O", 0.5791, 0.7095, 0.8776], ["O", 0.7258, 0.502, 0.8868], ["O", 0.9984, 0.4306, 0.278], ["O", 0.5771, 0.3334, 0.002], ["O", 0.5049, 0.7348, 0.3274], ["Be", 0.2243, 0.3334, 0.0063], ["Ti", 0.5557, 0.1779, 0.0404], ["Be", 0.3922, 0.1022, 0.3952], ["Ti", 0.0723, 0.337, 0.8434], ["O", 0.2037, 0.3662, 0.3256], ["O", 0.7021, 0.5268, 0.4855], ["O", 0.437, 0.5189, 0.9097], ["Ti", 0.6677, 0.4199, 0.6008], ["O", 0.0526, 0.228, 0.7123], ["O", 0.0831, 0.1905, 0.1993], ["O", 0.2915, 0.8687, 0.6809], ["O", 0.1214, 0.2447, 0.9765], ["O", 0.8401, 0.4155, 0.656], ["O", 0.256, 0.5645, 0.4505], ["O", 0.5283, 0.1189, 0.7179], ["Be", 0.4533, 0.6544, 0.8743], ["Be", 0.8177, 0.1049, 0.0028], ["Be", 0.4218, 0.1966, 0.7913], ["Ti", 0.0397, 0.2899, 0.3268], ["O", 0.4421, 0.9076, 0.8325], ["O", 0.8592, 0.6164, 0.0734], ["O", 0.6827, 0.3115, 0.7723], ["O", 0.983, 0.2414, 0.4919], ["O", 0.9237, 0.3698, 0.8662], ["O", 0.823, 0.1439, 0.658], ["O", 0.6345, 0.602, 0.1315], ["Be", 0.83, 0.8013, 0.2846], ["Be", 0.9409, 0.9489, 0.1205], ["O", 0.8757, 0.9117, 0.6322], ["O", 0.8926, 0.211, 0.0593], ["Be", 0.3116, 0.8336, 0.8177], ["Ti", 0.5991, 0.8781, 0.9002], ["Ti", 0.6836, 0.1277, 0.767], ["Ti", 0.92, 0.7677, 0.7048], ["Ti", 0.96, 0.0529, 0.6962], ["Ti", 0.0598, 0.8122, 0.3859], ["O", 0.9413, 0.8304, 0.1947], ["O", 0.3376, 0.5086, 0.693]]}, "run_times": ["r²SCAN and HSE06 on the channel's crystal in our DFT code (4 atoms): 11 s on 16 vCPUs (Intel Xeon).", "melt, quench and vibrations of the glass with PET-MAD, 6 runs (117 atoms): 2,431 to 4,009 s each on 4 vCPUs (AMD EPYC).", "r²SCAN relaxation of the glass in our DFT code, 6 runs (117 atoms): 171 to 417 s each on 16 vCPUs (AMD EPYC).", "levels of the glass in our DFT code, once with HSE06 and twice with dielectric-dependent PBE0, 6 runs (117 atoms): 434 to 1,098 s each on 16 vCPUs (AMD EPYC, Intel Xeon).", "melt and quench of the insulator on the channel with PET-MAD, 10 runs (294 atoms): 985 to 2,356 s each on 16 vCPUs (AMD EPYC, Intel Xeon).", "r²SCAN relaxation of the stack in our DFT code, 10 runs (384 atoms): 344 to 1,113 s each on 16 vCPUs (Intel Xeon)."]}